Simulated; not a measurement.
{"formula": "Ag2CdSnS4", "space_group": "I-42m", "property": "lattice thermal conductivity", "of": {"temperature_K": 600}, "method": {"name": "the phonons' Boltzmann equation with three-phonon, four-phonon and isotope scattering, and wave-like tunnelling between branches, on forces from r²SCAN+rVV10", "program": "The DFT code, phono3py 4.13 and FourPhonon 1.3, with our own scripts for the force constants", "known_error": "In our tests near 300 K, some in PBEsol, crystals that were too anharmonic for this method or had imaginary modes came out at 0.3 to 4 times the measured value."}, "notes": ["The crystal is taken as perfectly ordered, and any mixing of its elements on one kind of site, as in a solid solution, would usually lower the conductivity, and greatly if their masses differ widely.", "Wavevectors q are in the reciprocal axes of the conventional cell.", "The values leave out spin–orbit coupling.", "The remaining notes are on the crystal's structure and ground state.", "r²SCAN+rVV10 puts Cu's and Ag's filled d levels too high, so such a compound's gap is typically 0.6 to 1.1 eV too narrow, and can close."], "caution": "Some of these results are doubtful; see the notes after them.", "structure": {"cell": {"a": 5.705, "c": 11.887}, "sites": [["Ag", "4d", 0, 0.5, 0.25], ["Cd", "2a", 0, 0, 0], ["Sn", "2b", 0, 0, 0.5], ["S", "8i", 0.24, 0.24, 0.3784]], "relaxed_in": "r²SCAN+rVV10", "starting_structure": "a calculated one from the Alexandria database"}, "values": {"conductivity_W_per_m_K": null}, "ground_state": {"method": "r²SCAN+rVV10", "program": "dft", "energy_above_hull_meV_per_atom": 13, "magnetic_order": "none"}, "notes_on_the_results": {"notes": ["The conductivity isn't settled, since in displacements as large as thermal motion's at 600 K the cubic forces are 33.0% of the harmonic ones, and we trust force constants of the lattice at rest only up to 30%. The fitted force constants give no imaginary phonon.", "Its phonons' widths are on average 18.5% of their frequencies, counting none as over 100%, where we trust this perturbation theory only up to 8%. Without four-phonon scattering, whose calculated rates are unsure once they are so high, the mean width would be 7.1%. The solution itself came to 0.37 W/(m K), as a mean over directions. That and the figures below may be far off, and count as no values. In our tests, crystals that were too anharmonic mostly came out at 0.4 to 0.9 times their measured conductivities, but CuI at 4 times. The force constants were fitted to the forces in 140 randomly displaced supercells, with Born charges found by perturbation theory with r²SCAN.", "By direction, the solution came to 0.40 W/(m K) in the plane of a and b, and 0.30 along c.", "The heat capacity is 1.68 MJ/(m³ K). In displacements as large as classical thermal motion's, the cubic forces are 33% of the harmonic ones. The strongest bonds set that figure, which says little of a loosely held atom. Over all the modes, most of which carry little heat, the phonons' widths are on average 18.5% of their frequencies, and would be 7.1% without four-phonon scattering. Four-phonon collisions make 56% of the scattering of those that carry the heat.", "Half of the heat is carried by phonons below 47 cm⁻¹, and nine tenths below 124, in a spectrum that reaches 359 and whose widest gap runs from 132 to 199. Half is carried by free paths of over 1.1 nm, in modes that hold 2.6% of the heat capacity. Half is carried by phonons that are faster than 1.3 km/s, and half by those that live longer than 0.68 ps. These medians follow whichever modes still carry the heat, so more scattering can raise them.", "By frequency, in steps of 25 cm⁻¹ from zero, the shares of the heat are 31, 20, 19, 14, 6, 1, 0, 0, 3 and 2%, with 3% above 250. By branch, counted from the lowest at each wavevector, the first 6 carry 10, 19, 12, 4, 4 and 4%, and the other 18 together 48%.", "These are the 8 modes with the largest shares of the heat on this mesh of 1,210 wavevectors, each with its number of equivalent wavevectors, its frequency, speed and lifetime, and their joint share: branch 2 at q = (1/11, 0, 0), ×4, 10 cm⁻¹, 1.9 km/s, 12 ps, 3.8%; branch 3 at q = (0, 0, 1/5), ×2, 22 cm⁻¹, 3.8 km/s, 4.8 ps, 3.3%; branch 3 at q = (1/11, 0, 0), ×4, 20 cm⁻¹, 3.5 km/s, 2.5 ps, 2.7%; branch 2 at q = (2/11, 1/11, 1/5), ×16, 19 cm⁻¹, 1.8 km/s, 2.7 ps, 1.9%; branch 1 at q = (1/11, 0, 1/5), ×8, 10 cm⁻¹, 1.1 km/s, 8.6 ps, 1.8%; branch 2 at q = (1/11, 1/11, 0), ×4, 17 cm⁻¹, 2.1 km/s, 4.0 ps, 1.4%; branch 2 at q = (1/11, 0, 1/5), ×8, 16 cm⁻¹, 1.6 km/s, 3.2 ps, 1.3%; branch 1 at q = (1/11, 0, 0), ×4, 9 cm⁻¹, 1.4 km/s, 7.8 ps, 1.3%. The modes nearest Γ also stand for the longer waves that the mesh misses, so their shares, and those of the lowest frequencies, depend on the mesh. The four-phonon rates are sampled at random, so the lifetime and share of a mode that is scattered mostly that way can be far off.", "It would be 72% higher without four-phonon scattering, the same with one isotope of each element, and the same by relaxation times, which treat every collision as resisting the flow. Tunnelling between modes gives 60% of it, or 0.22 W/(m K), which is left out of the shares of the heat above. Our own correction for the longest sound waves, which phono3py's mesh samples poorly, gives 3% of the conductivity. In grains of 100 nm, whose walls scatter every phonon, it is 0.36 W/(m K), or 97% as much. Of the heat in those grains, tunnelling aside, half is carried below 52 cm⁻¹ and nine tenths below 124, and the lowest three branches carry 39%. With the bulk crystal's tunnelling, the conductivity within such a grain is 0.40 W/(m K) along a, 0.40 along b and 0.29 along c. Tunnelling isn't calculated again for the mean values without four-phonon scattering, with one isotope of each element and in grains, but is held at 0.22 W/(m K).", "By the fitted force constants, the lowest optical mode at Γ is 31 cm⁻¹, moving the atoms mostly perpendicular to c, with 48% of its kinetic energy on Ag, 32% on Cd and 13% on S; and the lowest mode of the waves that double the cell, at the zone-boundary point q = (0, 0, 1), is 20 cm⁻¹, moving the atoms mostly along c, with 86% of its kinetic energy on Ag and 14% on S. Under 40 cm⁻¹ the fit can be off by tens of cm⁻¹, and can hide a weak instability.", "At 600 K its phonons are strongly damped. Heat then also shifts their frequencies, which is left out, and can change the value by a third or more.", "A separate calculation of its harmonic spectrum, by frozen waves, found no imaginary mode at its own wavevectors.", "The remaining notes are on the crystal's structure and ground state.", "Another structure of this formula, one from OQMD in space group Pc, lies 7 meV per atom below the crystal."]}, "run_times": {"this_property": ["Drawing of randomly displaced supercells: 2 s on 4 vCPUs (Intel Xeon).", "r²SCAN+rVV10 single point, 116 runs: from 7 s (40 atoms, 6 k-points) to 18 s (40 atoms, 12 k-points) on 16 vCPUs (AMD EPYC), summing to 22 min.", "r²SCAN+rVV10 single point, 28 runs (24 atoms): from 13 s to 20 s (both of those: 12 k-points) on 4 vCPUs (AMD EPYC), summing to 7.8 min.", "r²SCAN DFPT permittivity and Born charges with their ground state (8 atoms, 200 k-points, 600-point k-mesh for the density and further k-points of its own for the field's response): 33 s on 16 vCPUs (AMD EPYC).", "phono3py and FourPhonon, phonon Boltzmann transport with three-phonon scattering and randomly sampled four-phonon processes, after a fit of force constants to given forces (8 atoms, 1,210 three-phonon q-points): 2.3 min on 16 vCPUs (AMD EPYC).", "Together these used 7.3 vCPU-hours."]}}